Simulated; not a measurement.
{"formula": "LaY2Au3", "space_group": "P4/mmm", "property": "optical response and colour of a metal", "method": {"name": "r²SCAN", "program": "dft", "known_error": "In our tests on 21 metals, its reflectance near 633 nm missed the measured one by 4 percentage points in the median, but by 19 to 28 in copper, TiN and AuAl₂, and in an earlier test by 38 in VN."}, "notes": ["The spectrum is that of independent particles, without local fields or spin–orbit coupling. The free electrons' damping isn't calculated, but taken as 0.1 eV. The transitions between bands are smeared by 0.1 eV, and their lifetimes, which would smooth peaks and dips, are left out.", "A reflectance is a flat surface's at normal incidence, and the colour is that of its mirror reflection in daylight. They and ε are means over polarisations. The film is free-standing and has that mean ε, and the sunlight is AM1.5G. The sphere is far smaller than the wavelength, and a value for a range is a mean over photon energy. The dip is the lowest clear local minimum from 390 to 750 nm, and its place is only rough.", "r²SCAN puts the filled d bands of Au too high, so any transitions from them begin too low, in a true metal by some tenths of an eV. r²SCAN misplaces the f levels of La, so the transitions from or to them are unreliable.", "The lowest plasmon is taken as the first energy at which ε₁ rises through zero with an ε₂ under 2, or under 5 if that zero is sharp. The strongest peak of energy loss can lie far higher. Over 8 eV ε₁ often grazes zero, so the plasmon can be many eV wide, and another zero could have counted. Its energy hasn't been tested against measurement."], "values": {"unscreened_plasma_energy_of_free_electrons_eV": 4.94, "least_unscreened_plasma_energy_over_polarisations_eV": 3.73, "polarisation_of_plasmon_and_onset": "across c", "lowest_plasmon_eV": 11.9, "interband_onset_eV": null, "reflectance_percent": {"450 nm": 37, "550 nm": 56, "633 nm": 53, "650 nm": 55}, "permittivity_at_633_nm": {"ε1": -4.2, "ε2": 10}, "dip_in_reflectance": {"wavelength_nm": 410, "reflectance_percent": 26}, "interband_ε2": {"0.5 eV": 66, "0.75 eV": 47, "1 eV": 34, "1.25 eV": 17, "1.5 eV": 11, "2 eV": 10, "3 eV": 5.0, "5 eV": 8.0}, "plasmonic_quality_−ε1/ε2_at_633_nm": 0.41, "colour_CIELAB": {"L*": 78, "a*": -10, "b*": 16, "C*": 18}, "sunlight_absorbed_by_an_opaque_piece_percent": 38, "daylight_through_a_10_nm_film_percent": 39, "width_of_hyperbolic_range_eV": 0.0, "absorption_of_a_small_sphere_in_water_um2_per_um3": {"400 to 700 nm": 32, "700 to 1350 nm": 6.6}, "mean_interband_ε2_from_800_to_2500_nm": 33}, "structure": {"cell": {"a": 3.643, "c": 10.943}, "sites": [["La", "1a", 0, 0, 0], ["Y", "2g", 0, 0, 0.3393], ["Au", "1d", 0.5, 0.5, 0.5], ["Au", "2h", 0.5, 0.5, 0.1897]], "relaxed_in": "r²SCAN", "starting_structure": "a calculated one from the Alexandria database"}, "ground_state": {"method": "r²SCAN", "program": "dft", "energy_above_hull_meV_per_atom": 52, "magnetic_order": "none"}, "notes_on_the_results": {"notes": ["The free electrons' plasma energy is 4.94 eV (5.4 across c and 3.7 along c). The plasmon is given for light polarised across c, where the crystal conducts best. That polarisation's ε₁ first rises through zero at 2.85 eV, but with an ε₂ of 4.6 that is too damped to count as a plasmon. With such a loss a zero counts only if its width is under a fifth of its energy, and this one's width is 0.85 eV. The lowest zero that is sharp, or has little loss, is the plasmon at 11.90 eV.", "Up to 8 eV, the mean ε₂ of the transitions between bands has a local peak of 8.6 at 4.6 eV. For light polarised across c, the ε₂ of the transitions between bands is already over 1 at 0.3 eV, the lowest energy that is looked at, so no onset is given. A clear window, in which it stays under 1 just above the plasmon, is looked for only where the plasmon lies under 5 eV.", "At 633 nm, depending on the polarisation, it reflects 50% across c and 58% along c, a contrast of 8 points.", "Between 0.5 and 5 eV, a small sphere of it in water absorbs with its most prominent peak at 2.68 eV, where its cross-section for each volume is 54 μm² per μm³ and ε is −2.2 + 4.8i for the polarisation that absorbs most. The sphere's plasmon needs ε₁ near −3.5 and a small ε₂.", "From 4.95 eV to 5.02 eV, ε₁ is negative for one polarisation and positive for another, and that is the widest of several such stretches. But to count as hyperbolic it has to be larger in size than ε₂ in both, and no such range is 0.05 eV wide. Within that stretch it comes nearest at 4.98 eV, where ε is −0.18 + 8.4i across c and 0.13 + 7.3i along c."]}, "run_times": {"this_property": ["r²SCAN single point with independent-particle optics (6 atoms, 392 k-points, 112 bands, k·p interpolation between the k-points): 77 s on 4 vCPUs (AMD EPYC)."]}}